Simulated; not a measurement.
{"material": "amorphous Hf₇₄Al₂₆ oxynitride with 34% N", "nominal_atomic_percent": {"Al": 10.01, "Hf": 28.48, "N": 20.91, "O": 40.6}, "how_its_cells_were_made": "The learned potential PET-MAD-S 1.6 cooled 6 melts of about 100 atoms (starting temperature 4200 to 4500 K) at 93 to 98 K/ps, with its pressure corrected to DFT's, to 45% of their starting temperature, and then to 300 K in a few ps. VASP, in r²SCAN+rVV10 without spin, then relaxed each glass's atoms and volume at 0 K. Springs kept the hot anions from pairing. So fast a quench leaves more disorder than a real glass has, and the composition may really crystallise or unmix.", "cell": "Number 6 of 6. One cell's values scatter about the glass's.", "atoms_in_the_cell": {"Al": 10, "Hf": 30, "N": 22, "O": 42}, "structure": {"method": "A learned potential's quench, last relaxed in r²SCAN+rVV10 by our DFT code.", "cubic_cell_side_angstrom": 10.893, "positions_angstrom": {"Al": [[4.9, 5.33, 8.54], [10.68, 3.68, 5.44], [6.3, 2.33, 7.62], [4.68, 8.22, 9.63], [2.2, 9.75, 10.31], [8.18, 1.33, 1.32], [0.48, 3.77, 8.19], [2.06, 8.99, 5.37], [1.82, 10.81, 2.48], [8.2, 4.62, 5.26]], "Hf": [[3.64, 10.54, 7.77], [8.26, 4.66, 8.43], [9.33, 7.58, 8.98], [8.28, 0.94, 5.15], [10.4, 9.53, 3.8], [3.6, 5.79, 0.53], [1.44, 7.77, 1.74], [1.32, 1.34, 5.62], [9.01, 9.73, 0.24], [2.86, 2.95, 2.91], [9.55, 6.2, 3.22], [4.89, 7.89, 5.89], [4.5, 0.02, 4.22], [5.99, 3.54, 10.57], [5.17, 4.5, 5.72], [4.68, 8.62, 1.69], [8.82, 1.5, 9.05], [3.39, 2.57, 8.87], [7.29, 6.56, 0.16], [10.88, 9.9, 7.83], [8.61, 7.97, 5.99], [3.82, 0.75, 0.56], [6.3, 5.83, 3.05], [1.89, 7.05, 8.06], [0.76, 1.62, 10.7], [10.38, 2.52, 2.85], [7.02, 10.12, 7.91], [0.14, 5.12, 10.83], [6.39, 2.48, 3.12], [7.42, 9.44, 3.01]], "N": [[4.74, 2.0, 10.26], [9.73, 4.34, 3.98], [0.76, 10.21, 5.92], [9.3, 8.84, 2.2], [9.61, 0.98, 0.24], [4.06, 9.57, 10.71], [7.75, 1.07, 7.15], [6.26, 0.97, 4.52], [9.26, 5.83, 10.12], [7.31, 2.89, 9.12], [8.46, 1.8, 3.09], [1.31, 9.64, 1.0], [6.53, 5.4, 9.49], [3.35, 7.25, 2.04], [4.74, 3.53, 7.56], [7.84, 8.28, 10.2], [8.93, 9.34, 7.52], [1.99, 1.55, 1.47], [2.44, 0.64, 9.76], [3.74, 9.75, 5.8], [6.67, 4.15, 4.17], [8.59, 9.89, 4.69]], "O": [[5.25, 7.27, 0.1], [0.88, 5.42, 8.64], [0.19, 0.46, 3.2], [6.7, 8.62, 6.17], [5.02, 6.41, 4.5], [5.43, 9.17, 3.71], [1.12, 3.01, 4.08], [5.12, 8.97, 8.11], [2.62, 0.9, 4.12], [0.05, 6.21, 1.77], [5.3, 0.72, 7.84], [7.9, 6.4, 4.62], [10.74, 0.88, 8.53], [8.35, 6.61, 7.48], [8.09, 5.73, 1.94], [1.69, 6.6, 10.84], [10.76, 3.41, 1.04], [2.73, 1.32, 7.1], [3.95, 3.56, 4.48], [3.71, 6.81, 9.07], [5.5, 4.99, 1.38], [0.1, 7.77, 7.65], [2.11, 9.11, 8.62], [4.58, 1.89, 2.34], [6.59, 7.75, 2.11], [7.01, 2.61, 1.12], [5.0, 6.17, 6.97], [7.7, 10.81, 9.65], [10.44, 9.14, 9.84], [9.89, 3.4, 9.05], [10.22, 7.6, 4.65], [2.7, 4.43, 1.63], [1.57, 8.93, 3.62], [2.55, 7.46, 6.21], [9.54, 4.47, 6.58], [1.5, 3.19, 9.59], [3.68, 10.35, 2.36], [10.14, 1.91, 5.35], [7.29, 10.65, 1.46], [7.09, 4.03, 6.63], [4.0, 4.44, 9.88], [1.05, 3.28, 6.64]]}}, "density": {"method": "The volume that VASP's r²SCAN+rVV10 gave after the learned potential's quench.", "known_error": "It was 4% from the measured density (root mean square) in 45 oxide glasses and dense films.", "g_per_cm3": 8.49}, "thermal_conductivity": {"method": "Calculated by the harmonic theory of Allen and Feldman, in r²SCAN+rVV10 without spin, by our plane-wave PAW DFT code. That relaxed the cell's atoms again at its volume, to 0.003 eV/Å, and found its force constants by perturbation theory, at 500 eV and Γ. They were interpolated to 4×4×4 wavevectors, with the long-ranged forces of the Born charges. A mode's diffusivity sums its couplings to the others by the heat flux, and we gave that sum's delta function a Gaussian's standard deviation of 1.2 meV, which is four spacings of the lower half of the modes. The modes have Bose–Einstein statistics, and the structure is frozen at every temperature. Anharmonicity, the long free paths of sound waves, any electrons' heat and a film's interfaces are left out.", "known_error": "It usually reads low, and it failed its check on films. For about 55 bulk oxide glasses at room temperature, it gave a median 0.8 of the measured value, and 0.65 to 1.1 for eight in ten. About a quarter of those were measured as diffusivities, which we multiplied by our own heat capacities. For 19 oxide and nitride films the median was 0.8 too, but that range was 0.5 to 1.6, and it predicted the changes between one laboratory's films no better than assuming none. In–Zn and In–Ga–Zn oxides read 0.45 to 0.75, and no oxide of Hf or Zr could be checked. Other temperatures are nearly unchecked, and the cold values can be much lower still, as Si₃N₄'s was at 100 K.", "at_300_k_w_per_m_k": 0.772, "along_x_y_and_z_at_300_k_w_per_m_k": [0.765, 0.792, 0.761], "by_temperature_w_per_m_k": {"100 K": 0.373, "150 K": 0.509, "200 K": 0.621, "250 K": 0.707, "300 K": 0.772, "400 K": 0.857, "500 K": 0.906, "600 K": 0.936}}, "dielectric_response": {"method": "Perturbation theory in r²SCAN+rVV10 by our DFT code, on a shifted 2×2×2 mesh, with the ions' part from the harmonic modes at Γ. One soft mode can dominate that part in a cell.", "known_error": "These weren't themselves checked against measurements. In 356 oxide cells both constants were a median 2% above those of a method in VASP, whose static constant erred by about 25% against measured oxides. That one was 1.6 to 1.8 times too high for five of nine films with much La or Zr, and only 0.4 to 0.6 of the four highest measured constants, those of Nb₂O₅, SrTa₂O₆, LaLuO₃ and a bismuth borate.", "electronic_dielectric_constant": 4.95, "static_dielectric_constant": 20.3, "mean_born_charges_e": {"Al": 2.87, "Hf": 4.79, "N": -3.03, "O": -2.51}}, "run_times": ["r²SCAN+rVV10 relaxation, perturbation theory with a field and Allen–Feldman sums in our DFT code (104 atoms): 973 s on 16 vCPUs (AMD EPYC)."]}